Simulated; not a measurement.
{"formula": "Sc5Al2Bi2", "space_group": "Cmce", "property": "Bader charges", "method": {"name": "r²SCAN, with Bader's analysis of the density", "program": "our DFT code", "known_error": "In our tests on over 100 crystals, our DFT code's and VASP's mean charges of an element differed by 0.01 e in the median, and by about 0.3 e at most, in perchlorates, where our DFT code's match a calculation with all the electrons."}, "notes": ["A Bader charge is not an oxidation state: in a salt it's usually smaller, and in an alloy it also counts how the atoms share the space.", "Our own script averages the atoms' charges, and gives any maximum of the density on a bond between two like atoms of a non-metal or metalloid to those atoms.", "Electrons between the atoms, as in an electride, count as an atom's unless the density has a maximum there.", "The values leave out spin–orbit coupling."], "values": {"mean_charges_e": {"Sc": 1.43, "Al": -1.89, "Bi": -1.68}, "mean_basin_volumes_Å3": {"Sc": 13.3, "Al": 31.9, "Bi": 41.2}}, "structure": {"cell": {"a": 14.772, "b": 7.592, "c": 7.591}, "sites": [["Sc", "4a", 0, 0, 0], ["Sc", "16g", 0.1272, 0.1681, 0.3318], ["Al", "8f", 0, 0.1266, 0.6256], ["Bi", "8d", 0.2063, 0, 0]], "relaxed_in": "r²SCAN", "starting_structure": "a calculated one from the Alexandria database"}, "ground_state": {"method": "r²SCAN", "program": "our DFT code", "energy_above_hull_meV_per_atom": 0, "magnetic_order": "none"}, "run_times": {"this_property": ["Our DFT code, r²SCAN single point with Bader charges (18 atoms, 200 k-points): 18 s on 16 vCPUs (AMD EPYC)."]}}